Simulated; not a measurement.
{"title": "A matched pair for the selective deposition of Mo: MoCl₅, with toluidine as the inhibitor, on W(110) and on Si₃N₄", "precursor": "MoCl₅ [molybdenum pentachloride]", "inhibitor": "toluidine [p-toluidine]", "series": ["Selective deposition: MoCl₅ [molybdenum pentachloride], after each inhibitor, on two surfaces. The first is bare W(110), and the second is amorphous Si₃N₄ with 4.3 NH₂ and 4.3 NH per nm²"], "method": "Plane-wave PAW DFT, on periodic slabs. Learned potentials quenched any glass and proposed the poses and paths, and r²SCAN+rVV10 refined the lowest, so it gives the structures, bond lengths and charges. The other functionals' energies are single points on those structures, with hybrids only where the slab has a gap. A lower pose or path may exist, and only a few sorts of first reaction were searched. On a layer those were up to three sorts at what is left of the surface, and one attack on the inhibitor.", "known_errors": "Such calculations failed our test of whether they predict a measured selectivity. A kinetic rule, which we fixed beforehand, turned their energies into a call of growth on one surface, on the other, or with no selectivity. It was right for 22 of 50 published cases (44%), where always saying “no selectivity” is right for 25. Of the 25 selective cases it got 6 and had 3 backwards, and it called 9 of the other 25 selective. Where all the functionals agreed it was right for 19 of 38. On 24 further cases it got 11, as does that same guess. This tests the slabs, the energies and that rule together, and says nothing of any one energy's accuracy. The simpler comparisons of rates that are given here weren't tested themselves, and neither they nor the methods' agreement should be read as a forecast of whether or where a film grows. Each surface is one small, ideal patch, which is taken to stay as it is. A rate is that of the most reactive site that was found, however scarce, so a face with few such sites can seem as reactive as one with many. Steps, grain boundaries, dirt, later reactions, the precursor's decomposition in the gas and the growth of nuclei are left out, so a ratio of first steps' rates isn't a film's selectivity. This method's transition states missed our check against measurements: r²SCAN+rVV10 put 18 of 19, mostly of small molecules on silicon and metals, lower against the gas than experiments do, and was off by 0.38 eV on average (76% of their mean size, or 3.7 decades in a rate at 250 °C), and rev-vdW-DF2 by 0.30 eV (59%). A second check judged r²SCAN+rVV10's mean errors by pass marks that we fixed beforehand. Its measurements are mostly of small molecules, and its desorptions mostly of weakly bound ones, near 200 K. The 55 free-energy barriers to desorption from metals were 22% off, mostly too high, which passes, but is no better than guessing one value for all (rev-vdW-DF2 was 30% off, mostly too low, and misses). Without Au and Ag r²SCAN+rVV10's error is 32%, which would miss. The 31 on bare oxides and graphite were 18% off, which passes (rev-vdW-DF2 was 29% off, and misses). The 20 prefactors of desorption were 1.5 decades off, mostly too high, which only just passes, but is no better than guessing one value for all. The 16 free-energy barriers to a first reaction on metals were 26% off, mostly too low, which misses (rev-vdW-DF2 was 26% off, mostly too low, and misses). The 14 free-energy barriers to a layer's decomposition on metals were 51% off, mostly too high, which misses, and is no better than guessing one value for all (rev-vdW-DF2 was 50% off, and misses). The worst was four times too high, in a perfect layer that left its fragments no free site, and 3 more layers gave no value. The 10 chances that a precursor reacts at a collision were 4.2 decades off, too high in 8, which misses, and is no better than guessing one value for all (rev-vdW-DF2 was 4.0 decades off, too high in 8, and misses). About half of those references are our estimates from the dose that saturates a face, whereas the calculation is for its best site. The 12 chances that H₂ or CH₄ reacts at a collision with a metal were 1.6 decades off, too high in 12, which passes (rev-vdW-DF2 was 1.0 decades off, too high in 10, and passes). The 43 full layers' densities were 27% off, which misses. On metals the outcome was right for 42 of 43 molecules that react on heating, and 18 of 27 that leave whole, which misses. Another 5 of its slowest cases hadn't ended. No rate was checked for a precursor of Mo, Ru or Hf, on a native oxide, or for any precursor on a layer. The Si₃N₄ slab isn't in its lowest form. The values here count from the slab as it was prepared, unless they say otherwise.", "definitions": "Energies are electronic ones, in eV, with no zero-point term. A binding energy, a top and a reaction energy count from the surface and the molecule apart, and are negative where they lie lower. A reaction's top is its highest saddle, or what stands in for one, and its products may lie higher still. Its barrier is that top above the whole molecule's bound state, as it's given. No barrier was searched between that state and the gas or a path's start, so the desorption barrier is taken as the binding's size. A reaction's values are those of the site where its path was followed, and its product may lie lower at another. A table of the fastest reaction's rates takes each method's own fastest at each temperature. But on a layer each reaction's way in from the gas was followed too, and gives the top where it's the harder step. A star marks what is bound to the surface, and ·H a molecule or ligand that has taken up a hydrogen.", "rates": {"about": "Rates are by transition-state theory, from each named method's energies on r²SCAN+rVV10's structures, with a value for each temperature. The spread is the range of the methods' logarithms. rev-vdW-DF2 and optB88-vdW are close kin, so their agreement shows little. Gases are ideal, with their translation, rigid rotation, symmetry number and spin. Calculated vibrations are r²SCAN+rVV10's harmonic ones, of the whole molecule and of the surface's light atoms that it engages. A small imaginary one counts as real, and any under 50 cm⁻¹ is raised to that. Vibrations from the clean face are r²SCAN+rVV10's harmonic ones for the same sort of state without the inhibitor, so they leave out any entropy that crowding takes. Estimated vibrations come from a rule of ours, which turns a gas's rigid motions into soft vibrations and is fitted to calculated ones, so their prefactors are only typical ones. On 919 calculated states, most of them outside that fit, it misses the free energy's thermal part by 12% on average (about 13-fold in a rate at 280 °C), and by far more with bulky ligands, so it's shifted to match a like calculated state where there is one. Every site is taken to cover 0.2 nm², to match the calculated one, to ignore its neighbours and to trap each molecule that strikes it while it's empty. Desorption follows from that by detailed balance. “At once” marks a constant over kT/h, about 10¹³ s⁻¹, where this theory fails and no spread is given. A reaction's rate is how fast an unreacted site is converted for good, if that were its only reaction. A product can fall back until its by-product leaves, or until a further step uses it up, which is assumed to take a second. Only the time that a site spends unreacted is counted, so a rate can exceed that step's. An H atom that splits off an arriving molecule on a metal is assumed not to return. The rate includes the wait for a molecule, so it can't exceed the collisions, and methods that all reach that limit may still differ on the barrier. Tunnelling, other conformers and a weakly bound molecule's free gliding are left out, so the spread isn't the whole error. These are single steps on an ideal face, and not rates of growth.", "celsius": [250, 400, 550], "pressures_Pa": {"inhibitor": 100}}, "surfaces": {"W(110)": {"is": "bare W(110)", "work_function_eV": {"r²SCAN+rVV10": 4.99}}, "Si₃N₄": {"is": "amorphous Si₃N₄ with 4.3 NH₂ and 4.3 NH per nm²", "note": "This is one patch of 1.2 nm² of one glass, whose sites differ from each other and from other patches'. Its top has tetrahedra that share an edge, which may be unusually reactive.", "slab's_band_edges_from_the_vacuum_eV": {"r²SCAN+rVV10": {"highest_filled": -4.53, "lowest_empty": -0.76}, "HSE06-D3(BJ)": {"highest_filled": -5.15, "lowest_empty": -0.75}}}}, "precursor_on_the_clean_surfaces": {"W(110)": {"cell": "1.13 nm², 64 atoms before the gas, 3×3 k-points and 510 eV", "doubts": ["Some of these results are doubtful; see the notes after them."], "whole_molecule": {"held_by": "4 bonds between its Mo and the face's W and 6 bonds between its Cl and the face's W", "shortest_distances_Å": {"its Mo to the face's W": 2.74, "its Cl to the face's W": 2.42}, "its_most_stretched_bond": "Mo–Cl, by 18%", "bader_charge_of_the_bound_molecule_e": -1.73, "binding_energy_eV": {"r²SCAN+rVV10": -6.79, "rev-vdW-DF2": -6.19, "optB88-vdW": -6.05, "spread": "0.74 eV (11%)"}, "vibrations": "calculated", "desorption": {"log10_prefactor_per_second_at_400_C": 18.0, "log10_rate_constant_per_second": {"r²SCAN+rVV10": [-46.1, -31.8, -22.7], "rev-vdW-DF2": [-40.3, -27.3, -19.1], "optB88-vdW": [-39.0, -26.3, -18.2], "spread": [7.1, 5.5, 4.5]}}}, "fastest_reaction_by_r²SCAN+rVV10_at_400_C": {"equation": "MoCl₅ → MoCl₄* + Cl*", "doubts": ["Some of these results are doubtful; see the notes after them."], "sort": "scission of its Mo–Cl bond", "lengths_at_its_top_Å": {"Mo–Cl, parting": 2.69}, "bader_charge_of_the_gas's_atoms_at_its_end_e": -1.92, "vibrations": "calculated", "log10_prefactor_per_second_at_400_C": 12.5, "notes_on_the_results": {"doubts": ["By r²SCAN+rVV10 at 400 °C its product mostly falls back, so its rate rests on the assumed further step, and would be higher if that is quicker, as when its parts move apart on the metal or one of them desorbs."]}}, "notes_on_the_results": {"doubts": ["The search for poses also met a reacted state (MoCl₅ → MoCl₃* + Cl* + Cl*) at about -7.4 eV in r²SCAN+rVV10, below the bound molecule and every product on the surface that is given. No path to it is given, so the molecule may be held more firmly than these values and rates suggest."]}}, "Si₃N₄": {"cell": "1.16 nm², 105 atoms before the gas, 1×1 k-points and 510 eV", "doubts": ["Some of these results are doubtful; see the notes after them."], "whole_molecule": {"held_by": "1 bond between its Mo and the face's N and 2 hydrogen bonds between its Cl and the face's H", "shortest_distances_Å": {"its Mo to the face's N": 1.88, "its Cl to the face's H": 2.08}, "its_most_stretched_bond": "Mo–Cl, by 10%", "bader_charge_of_the_bound_molecule_e": -0.68, "binding_energy_eV": {"r²SCAN+rVV10": -2.49, "rev-vdW-DF2": -2.27, "optB88-vdW": -2.47, "HSE06-D3(BJ)": -2.83, "spread": "0.56 eV (22%)"}, "vibrations": "calculated", "desorption": {"log10_prefactor_per_second_at_400_C": 18.3, "log10_rate_constant_per_second": {"r²SCAN+rVV10": [-4.3, 0.8, 3.9], "rev-vdW-DF2": [-2.2, 2.4, 5.2], "optB88-vdW": [-4.1, 0.9, 4.1], "HSE06-D3(BJ)": [-7.5, -1.8]}}}, "fastest_reaction_by_r²SCAN+rVV10_at_400_C": {"equation": "N–H* + MoCl₅ → N–MoCl₄* + HCl", "sort": "exchange of its Cl with the face's N–H", "lengths_at_its_top_Å": {"N–H, parting": 3.25, "Mo–Cl, parting": 3.53, "Mo–N, forming": 1.92}, "vibrations": "calculated", "log10_prefactor_per_second_at_400_C": 12.4, "notes_on_the_results": {"doubts": ["At its path's end the HCl has given its proton to another atom, so its desorption energy includes its forming again."]}}, "other_reactions": [{"equation": "MoCl₅ → MoCl₅*, with new covalent bonds", "notes_on_the_results": {"doubts": ["At 400 °C its product mostly falls back."]}}], "notes_on_the_results": {"doubts": ["One of the face's protons moved to, or well towards, another atom under the bound molecule. The binding includes that, and no barrier to it was searched for."]}}}, "inhibitor_on_the_clean_surfaces": {"W(110)": {"cell": "1.13 nm², 64 atoms before the gas, 3×3 k-points and 510 eV", "whole_molecule": {"held_by": "10 bonds between its C and the face's W and 1 bond between its N and the face's W", "shortest_distances_Å": {"its C to the face's W": 2.18, "its N to the face's W": 2.28}, "its_most_stretched_bond": "C–C, by 6%", "bader_charge_of_the_bound_molecule_e": -1.2, "binding_energy_eV": {"r²SCAN+rVV10": -3.79, "rev-vdW-DF2": -3.29, "optB88-vdW": -3.0, "spread": "0.79 eV (21%)"}, "vibrations": "calculated", "desorption": {"log10_prefactor_per_second_at_400_C": 20.0, "log10_rate_constant_per_second": {"r²SCAN+rVV10": [-16.3, -8.2, -3.1], "rev-vdW-DF2": [-11.5, -4.4, 0.0], "optB88-vdW": [-8.7, -2.3, 1.8], "spread": [7.6, 5.9, 4.9]}}}, "fastest_reaction_by_r²SCAN+rVV10_at_400_C": {"equation": "toluidine → C₇H₈N* + H*, by C–H scission", "sort": "scission of one of its C–H bonds", "lengths_at_its_top_Å": {"C–H, parting": 1.33}, "bader_charge_of_the_gas's_atoms_at_its_end_e": -1.92, "barrier_eV": {"r²SCAN+rVV10": 0.58, "rev-vdW-DF2": 0.63, "optB88-vdW": 0.71, "spread": "0.13 eV (22%)"}, "top_eV": {"r²SCAN+rVV10": -3.21, "rev-vdW-DF2": -2.66, "optB88-vdW": -2.29, "spread": "0.92 eV (29%)"}, "vibrations": "calculated", "log10_prefactor_per_second_at_400_C": 12.8}, "log10_rate_of_the_fastest_reaction_per_site_per_second": {"r²SCAN+rVV10": [5.3, 5.3, 5.2], "rev-vdW-DF2": [5.3, 5.3, 5.2], "optB88-vdW": [5.3, 5.3, 5.2], "spread": [0.0, 0.0, 0.0]}, "other_reactions": [{"equation": "toluidine → C₇H₈N* + H*, by N–H scission", "doubts": ["Some of these results are doubtful; see the notes after them."], "r²SCAN+rVV10": {"top_eV": -2.91}, "notes_on_the_results": {"doubts": ["Its reaction energy is that of a lower form of the product, to which no way was calculated."]}}]}, "Si₃N₄": {"cell": "1.16 nm², 105 atoms before the gas, 1×1 k-points and 510 eV", "whole_molecule": {"held_by": "2 hydrogen bonds between its H and the face's N and 1 hydrogen bond between its N and the face's H", "shortest_distances_Å": {"its H to the face's N": 2.07, "its N to the face's H": 2.17}, "bader_charge_of_the_bound_molecule_e": -0.02, "binding_energy_eV": {"r²SCAN+rVV10": -0.91, "rev-vdW-DF2": -0.83, "optB88-vdW": -0.99, "HSE06-D3(BJ)": -1.0, "ωB97M-V": -0.95, "spread": "0.17 eV (19%)"}, "vibrations": "calculated", "desorption": {"log10_prefactor_per_second_at_400_C": 17.8, "log10_rate_constant_per_second": {"r²SCAN+rVV10": [10.3, 12.0, 13.0], "rev-vdW-DF2": [11.1, 12.6, "at once"], "optB88-vdW": [9.6, 11.4, 12.5], "HSE06-D3(BJ)": [9.5, 11.3, 12.5], "ωB97M-V": [9.9, 11.7, 12.8], "spread": [null]}}}, "fastest_reaction_by_r²SCAN+rVV10_at_400_C": {"equation": "toluidine → C₇H₈N* + H*, by N–H scission, opening one of the face's Si–N bonds", "sort": "scission of its N–H bond", "lengths_at_its_top_Å": {"N–H, parting": 1.03, "N–Si, parting": 2.64, "H–N, forming": 2.03, "N–Si, forming": 1.96}, "barrier_eV": {"r²SCAN+rVV10": 1.54, "rev-vdW-DF2": 1.48, "optB88-vdW": 1.55, "HSE06-D3(BJ)": 1.58, "ωB97M-V": 1.61, "spread": "0.13 eV (8%)"}, "top_eV": {"r²SCAN+rVV10": 0.62, "rev-vdW-DF2": 0.65, "optB88-vdW": 0.56, "HSE06-D3(BJ)": 0.57, "ωB97M-V": 0.66, "spread": "0.10 eV (16%)"}, "vibrations": "calculated", "log10_prefactor_per_second_at_400_C": 12.0}, "log10_rate_of_the_fastest_reaction_per_site_per_second": {"r²SCAN+rVV10": [-7.6, -6.1, -5.9], "rev-vdW-DF2": [-7.9, -6.3, -6.6], "optB88-vdW": [-7.0, -5.6, -5.8], "HSE06-D3(BJ)": [-7.1, -5.7, -5.5], "ωB97M-V": [-7.9, -6.3, -5.8], "spread": [0.9, 0.7, 1.1]}, "other_reactions": [{"equation": "NH₂* + toluidine → C₇H₈N* + NH₃", "doubts": ["Some of these results are doubtful; see the notes after them."], "r²SCAN+rVV10": {"top_eV": 0.92, "reaction_energy_with_the_by_product_in_the_gas_eV": -0.28}, "notes_on_the_results": {"doubts": ["On its path the molecule comes near its periodic image, so the values include that contact."]}}]}}, "inhibitor_layers": {"W(110)": {"form": "a layer of C₇H₈N from toluidine, held by C–W and N–W bonds (toluidine → C₇H₈N* + ½ H₂)", "molecules_in_the_cell": 3, "molecules_per_nm2": 2.0, "height_Å": 3.0, "bonds_to_the_face": {"C–W": {"for_each_molecule": 11.3, "mean_Å": 2.44}, "N–W": {"for_each_molecule": 1.0, "mean_Å": 2.24}}, "share_of_the_face_hidden_from_above": 0.89, "widest_opening_from_above_Å": 1.7, "widest_opening_with_one_missing_Å": 5.7, "energy_of_adding_the_first_eV": {"r²SCAN+rVV10": -3.6, "rev-vdW-DF2": -3.09, "optB88-vdW": -2.75, "spread": "0.85 eV (24%)"}}, "Si₃N₄": {"no_layer": "No layer was built, since by r²SCAN+rVV10 the whole molecule leaves within a second even at 100 °C, and no reaction that was found would leave a lasting product within an hour at 1 kPa and up to 400 °C."}}, "precursor_on_a_full_layer": {"W(110)": {"cell": "1.48 nm², with 132 atoms in the slab and its layer, 2×2 k-points and a cutoff of 510 eV", "doubts": ["Some of these results are doubtful; see the notes after them."], "not_searched": ["No further reaction was searched, since in the learned potential the precursor reacts freely with the face itself."], "whole_molecule": {"held_by": "the charge that it has traded with the surface, with hydrogen bonding of its Cl to an inhibitor's H", "shortest_distances_Å": {"its Cl to an inhibitor's H": 2.1}, "height_of_its_Mo_above_the_undisturbed_layer's_highest_heavy_atom_Å": 2.9, "bader_charge_of_the_bound_molecule_e": -1.1, "binding_energy_eV": {"r²SCAN+rVV10": -3.1, "rev-vdW-DF2": -2.52, "optB88-vdW": -2.78, "spread": "0.58 eV (19%)"}, "vibrations": "estimated", "desorption": {"log10_prefactor_per_second_at_400_C": 16.8, "log10_rate_constant_per_second": {"r²SCAN+rVV10": [-11.7, -5.3], "rev-vdW-DF2": [-6.1, -1.0, 2.3], "optB88-vdW": [-8.6, -2.9, 0.7]}}}, "fastest_reaction_by_r²SCAN+rVV10_at_400_C": {"equation": "MoCl₅ → MoCl₄* + Cl*", "doubts": ["Some of these results are doubtful; see the notes after them."], "sort": "scission of its Mo–Cl bond", "lengths_at_its_top_Å": {"Mo–Cl, parting": 2.89}, "vibrations": "from the clean face and estimated", "log10_prefactor_per_second_at_400_C": 11.4, "notes_on_the_results": {"doubts": ["By r²SCAN+rVV10 at 400 °C its product mostly falls back, so its rate rests on the assumed further step, and would be higher if that is quicker.", "The search moved inhibitors by up to 2.4 Å across the face, and the energies include that. No barrier to those moves was calculated, so the layer may block more than this shows."]}}, "note_on_the_rates": "They take the molecule to wait as the bound ion, whose coverage isn't known. An empty site's rate, which is an upper limit, has a log10 of -5.2 at 400 °C in r²SCAN+rVV10.", "notes_on_the_results": {"doubts": ["The bound precursor is partly or wholly an ion, with no bond to the face or the layer. Such ions repel, so this binding holds only for about one to a cell, and doesn't show that they would fill the sites. No hybrid checked that transfer of charge, which semilocal functionals tend to overstate."]}}}, "precursor_on_a_layer_with_one_molecule_missing": {"W(110)": {"cell": "1.48 nm², with 116 atoms in the slab and its layer, 2×2 k-points and a cutoff of 510 eV", "not_searched": ["No further reaction was searched, since in the learned potential the precursor reacts freely with the face itself."], "whole_molecule": {"held_by": "bonding of its Mo to the face's W, bonding of its Cl to the face's W and hydrogen bonding of its Cl to an inhibitor's H", "shortest_distances_Å": {"its Mo to the face's W": 2.75}, "height_of_its_Mo_above_the_undisturbed_layer's_highest_heavy_atom_Å": -0.1, "bader_charge_of_the_bound_molecule_e": -2.08, "binding_energy_eV": {"r²SCAN+rVV10": -7.66, "rev-vdW-DF2": -7.07, "optB88-vdW": -7.03, "spread": "0.63 eV (8%)"}, "vibrations": "estimated", "desorption": {"log10_prefactor_per_second_at_400_C": 18.7, "log10_rate_constant_per_second": {"r²SCAN+rVV10": [-54.4, -38.1, -27.8], "rev-vdW-DF2": [-48.7, -33.7, -24.2], "optB88-vdW": [-48.3, -33.4, -23.9], "spread": [6.1, 4.7, 3.9]}}}, "fastest_reaction_by_r²SCAN+rVV10_at_400_C": {"doubts": ["Some of these results are doubtful; see the notes after them."], "sort": "scission of its Mo–Cl bond", "lengths_at_its_top_Å": {"Mo–Cl, parting": 2.99}, "barrier_eV": {"r²SCAN+rVV10": 0.15, "rev-vdW-DF2": 0.15, "optB88-vdW": 0.15, "spread": "0.00 eV (0%)"}, "top_eV": {"r²SCAN+rVV10": -7.52, "rev-vdW-DF2": -6.93, "optB88-vdW": -6.88, "spread": "0.64 eV (9%)"}, "reaction_energy_eV": {"r²SCAN+rVV10": -7.66, "rev-vdW-DF2": -7.18, "optB88-vdW": -7.1, "spread": "0.56 eV (7%)"}, "vibrations": "from the clean face and estimated", "log10_prefactor_per_second_at_400_C": 13.2, "notes_on_the_results": {"doubts": ["A constrained structure stands in for its transition state, so its rate is rough. By r²SCAN+rVV10 at 400 °C its product mostly falls back, so its rate rests on the assumed further step, and would be higher if that is quicker, as when its parts move apart on the metal or one of them desorbs.", "Its top is a structure with its reacting bonds held near the proposed lengths, since DFT's own scan from there met no smooth crest (a tenth of such scans rose by over 0.2 eV and then fell).", "Other bonds changed too, or an inhibitor was pushed up, and the energies include that."]}}, "log10_rate_of_the_fastest_reaction_per_site_per_second": {"r²SCAN+rVV10": [0.4, 0.5, 0.6], "optB88-vdW": [1.1, 1.1, 1.0]}, "other_reactions": [{"equation": "MoCl₅ → its products* (Mo–Cl parted)", "doubts": ["Some of these results are doubtful; see the notes after them."], "r²SCAN+rVV10": {"reaction_energy_eV": -6.91}, "notes_on_the_results": {"doubts": ["No barrier was found.", "At 400 °C its product mostly falls back.", "That nothing hinders its way from the gas is the learned potential's finding alone."]}}]}}, "comparison": {"about": "These are calculated steps on ideal slabs, and no forecast of whether or where a film grows, even where the methods agree. A rule that we built on such steps called 22 of 50 published cases of selective deposition rightly (44%), where always saying “no selectivity” gets 25. What follows comes from the same states as the rates above. The precursor's uptake is how often an empty site gains it for at least a second. Where the bound molecule stays that long, every collision is assumed to count, less any that a calculated saddle before that state turns back. Otherwise it's the collisions times the chance of its likeliest reaction that leaves its central atom there. It has a range where a product can fall back or carry that atom off, or where the whole molecule, if it ignored its neighbours, would fill most sites but leaves within a second, as the further step that uses that state up takes a second or no time. Where r²SCAN+rVV10 has a by-product leave within that second, its calculated exit is the further step, and gives no range. By our own criterion the inhibitor stays where a lone molecule takes the layer's form within 100 s at 100 Pa, and then can't return to the gas within a second. A form that loses an H to a metal, or an acidic one to a bare metallic nitride's N or a metal's adsorbed O (whose hop to the metal is assumed), stays instead unless it's over 0.2 eV uphill in free energy, with that H adsorbed or gone as H₂ at 0.1 Pa, and always where we lack the H's energy. The layer is then taken to be complete, unless heat removes one of its molecules, or takes one over the top of a scission on a metal (other than a β hydrogen's), within a second, which may only thin it, and the precursor then has no rate. Nor has it where a form that wouldn't last crosses such a top, or loses one of two fragments other than H, sooner than it returns to the gas. Otherwise, where no form stays the surface is taken to be clean, though a few molecules may still break there, and where only another form does, whose layer wasn't calculated, the precursor has no rate. A layer is full by our own cut-off on what a further molecule gains, and a missing molecule's site is as it was before the inhibitor came. Further bonds, cross-links and reactions of a molecule's leftover ligands are left out, and only a few sorts of loss were searched. A form that has given off a by-product is assumed not to return, though on a hydroxylated oxide it might, by taking a neighbouring OH's proton.", "the_inhibitor's_fate": {"W(110)": {"note": "These leave out its decomposition, which has no calculated rate.", "r²SCAN+rVV10": ["stays unless it decomposes", "stays unless it decomposes", "stays unless it decomposes"], "rev-vdW-DF2": ["stays unless it decomposes", "stays unless it decomposes", "stays unless it decomposes"], "optB88-vdW": ["stays unless it decomposes", "stays unless it decomposes", "stays unless it decomposes"]}, "Si₃N₄": {"r²SCAN+rVV10": ["reacts too slowly to stay", "reacts too slowly to stay", "reacts too slowly to stay"], "rev-vdW-DF2": ["reacts too slowly to stay", "reacts too slowly to stay", "reacts too slowly to stay"], "optB88-vdW": ["reacts too slowly to stay", "reacts too slowly to stay", "reacts too slowly to stay"], "HSE06-D3(BJ)": ["reacts too slowly to stay", "reacts too slowly to stay", "reacts too slowly to stay"], "ωB97M-V": ["reacts too slowly to stay", "reacts too slowly to stay", "reacts too slowly to stay"]}}, "log10_of_the_precursor's_uptake_on_W(110)_over_that_on_Si₃N₄": {"without the inhibitor": {"r²SCAN+rVV10": [0.0, 0.1, 0.5], "rev-vdW-DF2": [0.0, 0.5, "0.4 to 1.4"], "optB88-vdW": [0.0, 0.0]}}, "at_400_C": {"the inhibitor": "By r²SCAN+rVV10, on W(110) the inhibitor stays unless it decomposes, and on Si₃N₄ it reacts too slowly to stay. On W(110) no rate is given for the layer's loss by heat or H₂.", "without the inhibitor": "By r²SCAN+rVV10, on W(110) the precursor binds by 6.8 eV and stays, and is assumed to be taken up at every collision, which is an upper limit, as any barrier on its way in is left out. On Si₃N₄ the precursor is taken up by reacting (N–H* + MoCl₅ → N–MoCl₄* + HCl), at about 10^4 s⁻¹. On Si₃N₄ that uptake is an empty site's, but most sites hold the whole molecule, and so react at about 10^2 s⁻¹. Its calculated uptake is within tenfold on the two by all 3 methods. It's over 1 s⁻¹ on both by all 3 methods."}}, "run_times": {"about": "Measured hours of all the calculations that this pair draws on, most of which other records share. A card is a GPU.", "programs": ["dft", "dft", "PET-MAD-S 1.6.0", "simple-dftd3 1.7"], "r²SCAN+rVV10": {"core_hours": 811.91}, "rev-vdW-DF2": {"core_hours": 106.49}, "optB88-vdW": {"core_hours": 122.35}, "HSE06-D3(BJ)": {"core_hours": 5.37, "card_hours": 0.06}, "ωB97M-V": {"core_hours": 28.07, "card_hours": 0.01}, "searches, and other runs": {"core_hours": 222.69, "card_hours": 0.15}}}